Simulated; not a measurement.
{"formula": "LaCuMg2S4", "space_group": "Cmcm", "property": "infrared spectrum", "method": {"name": "r²SCAN, from the harmonic vibrations at Γ and the Born charges", "program": "dft", "known_error": "In our tests of r²SCAN on 200 measured infrared and Raman lines of 41 crystals, half of the frequencies were within 1.6% and nine in ten within 7%, soft ones worst, but no intensity was compared with a measurement."}, "notes": ["By symmetry, the optical modes are 7Ag + 5B1g + 2B2g + 7B3g, seen in Raman spectra alone; 8B1u + 8B2u + 5B3u, seen in infrared spectra alone; and 3Au, seen in neither.", "Only a few kinds of bond are examined in naming a mode's motion, so it may also stretch others.", "The lines are at their harmonic, transverse frequencies, and a negative one is imaginary. Stability away from Γ wasn't calculated. Intensities are areas, averaged over directions and for a mole of the formula as it's written. A relative one has the largest as 100, and is null where symmetry forbids the line. Brackets give the direction of the field that is absorbed. Only the main shares of the kinetic energy are given.", "The remaining notes are on the crystal's structure and ground state.", "r²SCAN puts Cu's and Ag's filled d levels too high, so such a compound's gap is typically 0.6 to 1.1 eV too narrow, and can close."], "caution": "Some of these results are doubtful; see the notes after them.", "structure": {"cell": {"a": 3.838, "b": 12.507, "c": 12.87}, "sites": [["La", "4c", 0, 0.1185, 0.25], ["Cu", "4c", 0, 0.8494, 0.25], ["Mg", "8f", 0, 0.3734, 0.0553], ["S", "4a", 0, 0, 0], ["S", "4c", 0, 0.4465, 0.25], ["S", "8f", 0, 0.271, 0.6143]], "relaxed_in": "r²SCAN", "starting_structure": "a calculated one from the Alexandria database"}, "values": {"infrared_active_lines": 21, "strongest_line_cm-1": null, "as_calculated_for_the_unstable_structure": {"strongest_line_cm-1": 200, "its_intensity_km_per_mol": 712, "total_intensity_km_per_mol": 3947, "highest_polar_longitudinal_frequency_cm-1": 377, "lines": [{"frequency_cm-1": -46, "symmetry": "B1u (∥ c)", "relative_intensity": 14, "raman_active": false, "kinetic_energy": "S 57%, La 32%"}, {"frequency_cm-1": 60, "symmetry": "B1g", "relative_intensity": null, "raman_active": true, "kinetic_energy": "La 51%, Cu 30%, S 19%"}, {"frequency_cm-1": 66, "symmetry": "Ag", "relative_intensity": null, "raman_active": true, "kinetic_energy": "La 54%, Cu 25%, S 20%"}, {"frequency_cm-1": 78, "symmetry": "B3g", "relative_intensity": null, "raman_active": true, "kinetic_energy": "La 69%, Cu 20%"}, {"frequency_cm-1": 90, "symmetry": "B3g", "relative_intensity": null, "raman_active": true, "kinetic_energy": "Cu 66%, La 21%"}, {"frequency_cm-1": 91, "symmetry": "Au", "relative_intensity": null, "raman_active": false, "kinetic_energy": "Mg 58%, S 42%"}, {"frequency_cm-1": 94, "symmetry": "B3u (∥ a)", "relative_intensity": 0, "raman_active": false, "kinetic_energy": "Cu 46%, La 28%, S 21%"}, {"frequency_cm-1": 94, "symmetry": "B1u (∥ c)", "relative_intensity": 15, "raman_active": false, "kinetic_energy": "Cu 51%, S 44%"}, {"frequency_cm-1": 99, "symmetry": "B1g", "relative_intensity": null, "raman_active": true, "kinetic_energy": "Cu 54%, La 30%, S 16%"}, {"frequency_cm-1": 102, "symmetry": "B2u (∥ b)", "relative_intensity": 19, "raman_active": false, "kinetic_energy": "S 78%"}, {"frequency_cm-1": 103, "symmetry": "B3u (∥ a)", "relative_intensity": 2, "raman_active": false, "kinetic_energy": "Mg 44%, S 26%, Cu 20%"}, {"frequency_cm-1": 128, "symmetry": "B1u (∥ c)", "relative_intensity": 0, "raman_active": false, "kinetic_energy": "Mg 63%, S 22%"}, {"frequency_cm-1": 131, "symmetry": "Ag", "relative_intensity": null, "raman_active": true, "kinetic_energy": "Cu 53%, La 33%"}, {"frequency_cm-1": 138, "symmetry": "B2u (∥ b)", "relative_intensity": 5, "raman_active": false, "kinetic_energy": "Cu 57%, Mg 28%, S 15%"}, {"frequency_cm-1": 149, "symmetry": "Au", "relative_intensity": null, "raman_active": false, "kinetic_energy": "S 92%"}, {"frequency_cm-1": 151, "symmetry": "B2u (∥ b)", "relative_intensity": 0, "raman_active": false, "kinetic_energy": "La 43%, Mg 25%, S 20%"}, {"frequency_cm-1": 155, "symmetry": "B2g", "relative_intensity": null, "raman_active": true, "kinetic_energy": "Mg 66%, S 34%"}, {"frequency_cm-1": 158, "symmetry": "B1g", "relative_intensity": null, "raman_active": true, "kinetic_energy": "Mg 84%"}, {"frequency_cm-1": 163, "symmetry": "B3g", "relative_intensity": null, "raman_active": true, "kinetic_energy": "S 70%, Mg 29%"}, {"frequency_cm-1": 168, "symmetry": "B3u (∥ a)", "relative_intensity": 84, "raman_active": false, "kinetic_energy": "S 70%, La 26%"}, {"frequency_cm-1": 178, "symmetry": "B1u (∥ c)", "relative_intensity": 29, "raman_active": false, "kinetic_energy": "S 71%, La 21%"}, {"frequency_cm-1": 180, "symmetry": "B2g", "relative_intensity": null, "raman_active": true, "kinetic_energy": "S 66%, Mg 34%"}, {"frequency_cm-1": 186, "symmetry": "B1u (∥ c)", "relative_intensity": 5, "raman_active": false, "kinetic_energy": "S 94%"}, {"frequency_cm-1": 189, "symmetry": "B1g", "relative_intensity": null, "raman_active": true, "kinetic_energy": "S 71%, Mg 15%"}, {"frequency_cm-1": 200, "symmetry": "B2u (∥ b)", "relative_intensity": 100, "raman_active": false, "kinetic_energy": "S 55%, Mg 41%"}, {"frequency_cm-1": 209, "symmetry": "B3g", "relative_intensity": null, "raman_active": true, "kinetic_energy": "S 61%, Mg 30%"}, {"frequency_cm-1": 218, "symmetry": "Ag", "relative_intensity": null, "raman_active": true, "kinetic_energy": "S 60%, Mg 22%, Cu 16%"}, {"frequency_cm-1": 228, "symmetry": "B1u (∥ c)", "relative_intensity": 54, "raman_active": false, "kinetic_energy": "Mg 67%, S 22%"}, {"frequency_cm-1": 229, "symmetry": "B3u (∥ a)", "relative_intensity": 91, "raman_active": false, "kinetic_energy": "S 65%, Mg 35%"}, {"frequency_cm-1": 230, "symmetry": "Au", "relative_intensity": null, "raman_active": false, "kinetic_energy": "S 66%, Mg 34%"}, {"frequency_cm-1": 235, "symmetry": "Ag", "relative_intensity": null, "raman_active": true, "kinetic_energy": "Mg 72%, S 24%"}, {"frequency_cm-1": 246, "symmetry": "B2u (∥ b)", "relative_intensity": 30, "raman_active": false, "kinetic_energy": "S 63%, Mg 24%"}, {"frequency_cm-1": 259, "symmetry": "B3g", "relative_intensity": null, "raman_active": true, "kinetic_energy": "Mg 74%, S 23%"}, {"frequency_cm-1": 267, "symmetry": "B1u (∥ c)", "relative_intensity": 15, "raman_active": false, "kinetic_energy": "S 75%, Mg 24%"}, {"frequency_cm-1": 271, "symmetry": "B2u (∥ b)", "relative_intensity": 23, "raman_active": false, "kinetic_energy": "S 81%, Mg 19%"}, {"frequency_cm-1": 271, "symmetry": "B3g", "relative_intensity": null, "raman_active": true, "kinetic_energy": "Mg 59%, S 37%"}, {"frequency_cm-1": 274, "symmetry": "Ag", "relative_intensity": null, "raman_active": true, "kinetic_energy": "Mg 88%"}, {"frequency_cm-1": 294, "symmetry": "Ag", "relative_intensity": null, "raman_active": true, "kinetic_energy": "S 95%"}, {"frequency_cm-1": 299, "symmetry": "B2u (∥ b)", "relative_intensity": 3, "raman_active": false, "kinetic_energy": "S 89%"}, {"frequency_cm-1": 306, "symmetry": "B1u (∥ c)", "relative_intensity": 45, "raman_active": false, "kinetic_energy": "S 82%", "motion": "stretches Cu–S"}, {"frequency_cm-1": 317, "symmetry": "B3u (∥ a)", "relative_intensity": 18, "raman_active": false, "kinetic_energy": "S 84%, Cu 16%", "motion": "stretches Cu–S"}, {"frequency_cm-1": 318, "symmetry": "B1g", "relative_intensity": null, "raman_active": true, "kinetic_energy": "S 84%, Cu 16%", "motion": "stretches Cu–S"}, {"frequency_cm-1": 322, "symmetry": "B3g", "relative_intensity": null, "raman_active": true, "kinetic_energy": "S 87%", "motion": "stretches Cu–S"}, {"frequency_cm-1": 357, "symmetry": "Ag", "relative_intensity": null, "raman_active": true, "kinetic_energy": "S 90%", "motion": "stretches Cu–S"}, {"frequency_cm-1": 377, "symmetry": "B2u (∥ b)", "relative_intensity": 0, "raman_active": false, "kinetic_energy": "S 66%, Mg 32%"}]}}, "ground_state": {"method": "r²SCAN", "program": "dft", "energy_above_hull_meV_per_atom": 48, "magnetic_order": "none"}, "notes_on_the_results": {"notes": ["The second strongest line, at 229 cm⁻¹, is 91% as strong as the strongest, so a small error could make them change places. No line or strength counts as a value, since the structure is unstable.", "The Born charges, as means over directions and each element's atoms, are 4.24 for La, 0.45 for Cu, 2.44 for Mg and −2.39 for S. A line's dipole needn't follow from the mean Born charges, since their principal values run from 0.19 to 0.72 for Cu and from −2.76 to −1.72 for S.", "An imaginary frequency means that in r²SCAN the crystal would distort along that vibration. Moving the atoms along the vibration at 46i cm⁻¹ would lower the space group to Cmc2_1."]}, "run_times": {"this_property": ["r²SCAN DFPT Γ-point phonons, permittivity and Born charges with their ground state (16 atoms, 80 k-points, further k-points of its own for the field's response): 83 s on 16 vCPUs (Intel Xeon)."]}}